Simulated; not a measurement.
{"material": "amorphous SiO₂/largely crystalline HfO₂ with an oxide layer of 75% Na and 25% Ga", "family": "dipole layers between amorphous silica and largely crystalline hafnia", "design": {"dopant": "Ga", "codopant": "Na", "share": 75}, "added_cations_1e14_per_cm2": {"Ga": 1.81, "Na": 5.44}, "method": "Learned potentials made this structure. NEP89 quenched the two films, and PET-MAD relaxed them, and then, with every mass set to 25 u, melted the middle of the stack at 5000 K, held it at 3200 K for 4.5 ps, cooled it to 1400 K in 9 ps and then to 100 K, and relaxed it. r²SCAN at 500 eV (PAW, Γ point, dipole correction) then relaxed it for up to 12 steps, towards 0.12 eV/Å. Atoms tagged 0 stayed where the potentials put them, and those tagged 2 moved as one body. The undoped stacks' and crystalline oxides' values were calculated beforehand in the DFT code, with the same PAW files. A threshold shift is the vacuum step of a blank, which is the same stack with a layer of HfO₂, less this stack's.", "check_against_measurements": "This method missed its check: for six elements, differences between mean shifts were 0.32 V off, where 0.25 was allowed and predicting no change gives 0.44. That supports a large change's direction, and not its size. The other quantities are unchecked. No measured shift was compared for Ga. No measured shift was compared for Na.", "limits": "There is no silicon channel, gate metal or fixed charge, and the layer was put at the interface by hand. The potentials have no explicit long-range electrostatics. PET-MAD's energies favour large dipoles more than r²SCAN's do, so it probably exaggerates differences between layers. The slab's free faces can set its gap. The melt's height is fixed by an assumed volume for each oxide, which the added thickness mostly repeats.", "note": "This is one small glass. Its step scatters from glass to glass by 0.6 to 1.2 V, depending on the layer, so only the mean of many is a prediction. A state's shares are as the DFT code divides it among the atoms, and another division would give other shares.", "zero_of_the_shifts": "The blank only adds HfO₂ to HfO₂, which should shift nothing, yet its vacuum step lies 0.26 ± 0.05 V from that of the stack with no layer, for an unknown cause. So the zero of these shifts is unsure by about that much, and those from the blank were mostly more negative than the measured ones.", "threshold_shift_of_all_cells_V": {"mean": -1.174, "standard_error": 0.081, "cells": 125, "mean_from_the_stack_with_no_layer": -0.91}, "r2SCAN": {"vacuum_step_hafnia_less_silica_eV": -0.104, "slab_gap_eV": 4.172, "highest_filled_state_shares": {"O": 0.96, "Si": 0.0, "Hf": 0.04, "Na": 0.0, "Ga": 0.0}, "lowest_empty_state_shares": {"O": 0.6, "Si": 0.11, "Hf": 0.15, "Na": 0.11, "Ga": 0.03}, "threshold_shift_V": -1.285, "largest_force_left_eV_per_angstrom": 0.28, "dopants": {"Ga": {"effective_coordination_number": 4.26, "oxygen_bond_angstrom": 1.883, "share_of_its_oxygens_on_Si": 0.22, "share_of_its_oxygens_on_Hf": 0.89}, "Na": {"effective_coordination_number": 4.44, "oxygen_bond_angstrom": 2.374, "share_of_its_oxygens_on_Si": 0.72, "share_of_its_oxygens_on_Hf": 0.48}}, "Si_O_Si_bridges": 44, "oxygens_on_one_Si": 9, "O_O_bonds": 0}, "structure_from_the_learned_potentials": {"cell_angstrom": [10.5, 10.5, 28.0], "elements": "O O O Si O O Si Si O O O O O O Si O O Si Si O O O Si O O Si Si Si Si O O O Si Si O O O O O O O O O Si O Si O O O O O O Si Si Si O Si O Si O Si O O Si O Si Si O O O O O O O Hf O O O Hf O O O Hf O O O O Hf Hf Hf O Hf Hf Hf O Hf Hf O Hf O Hf Hf O O O Hf Hf O O O O O Hf O O O Hf O O O Hf Hf O Hf O Hf Hf O O O O O O O O O Hf O O O O O O O Na O Ga O Na O Na O O Ga Na Na Na O", "tags": "00101011101100111000011000001111010101111000110011001100011111110000110021212221121112122211212111211121221221111212221222212111111222112222121211111111111111", "positions_angstrom": [[1.993, 1.491, 8.715], [4.124, 2.274, 7.318], [2.309, 9.533, 12.488], [9.264, 4.665, 5.794], [8.664, 8.93, 9.837], [5.684, 2.677, 5.287], [4.684, 9.531, 9.346], [3.586, 3.384, 11.137], [8.196, 0.995, 9.981], [8.797, 4.752, 7.348], [6.534, 8.776, 11.941], [1.057, 5.757, 9.503], [2.145, 7.383, 7.778], [10.11, 0.345, 8.47], [6.431, 4.673, 10.858], [9.989, 10.29, 11.538], [3.597, 3.466, 9.516], [0.971, 0.713, 7.708], [4.201, 2.12, 5.712], [4.209, 0.537, 5.35], [8.827, 8.846, 5.803], [3.233, 1.905, 11.594], [8.682, 10.311, 9.004], [0.707, 1.694, 6.425], [6.186, 9.282, 5.783], [2.077, 8.446, 6.546], [9.853, 7.606, 6.113], [4.667, 9.713, 6.171], [6.048, 10.365, 11.931], [4.242, 7.591, 11.876], [7.763, 4.197, 11.673], [6.658, 4.463, 9.244], [0.854, 7.152, 8.743], [9.238, 3.776, 11.101], [7.365, 2.613, 7.417], [5.104, 3.97, 11.482], [4.688, 10.034, 7.76], [3.215, 9.153, 10.049], [9.629, 7.722, 12.136], [0.615, 8.336, 9.892], [2.924, 3.177, 13.744], [10.065, 7.369, 7.74], [2.804, 2.816, 5.139], [7.881, 3.848, 8.335], [5.461, 0.069, 10.372], [8.802, 0.935, 11.482], [1.689, 9.894, 7.15], [1.978, 3.761, 7.416], [10.406, 4.812, 11.557], [6.388, 6.249, 11.246], [3.549, 8.567, 5.87], [7.71, 10.076, 7.807], [2.813, 8.369, 11.53], [1.303, 5.561, 11.103], [2.926, 2.761, 8.285], [8.186, 3.61, 5.121], [1.425, 3.113, 6.031], [5.5, 8.115, 9.549], [8.387, 10.079, 15.745], [6.899, 0.15, 16.054], [5.679, 7.676, 11.103], [9.536, 2.336, 11.832], [7.453, 0.675, 12.36], [9.846, 8.668, 10.937], [9.304, 6.249, 5.377], [7.235, 2.443, 5.795], [7.643, 9.903, 6.196], [7.726, 0.898, 5.504], [9.034, 3.554, 9.504], [2.518, 4.572, 11.495], [0.268, 4.088, 5.46], [0.856, 7.983, 5.562], [8.287, 4.811, 22.827], [9.624, 8.538, 19.28], [1.743, 3.058, 22.451], [9.719, 6.614, 16.996], [8.285, 1.312, 22.822], [0.271, 10.06, 21.066], [9.658, 8.309, 21.352], [4.438, 1.693, 15.282], [9.581, 4.538, 19.098], [0.269, 3.061, 21.064], [3.287, 1.243, 13.637], [9.425, 0.661, 15.122], [9.773, 3.018, 17.034], [2.994, 10.066, 20.868], [4.546, 8.01, 19.303], [1.743, 10.059, 22.453], [1.744, 6.558, 22.447], [6.994, 6.559, 22.455], [4.157, 1.374, 19.212], [2.997, 3.121, 18.741], [4.41, 8.311, 21.349], [2.811, 10.269, 18.615], [3.038, 8.311, 22.819], [8.19, 10.14, 18.832], [6.158, 6.647, 18.99], [7.181, 8.059, 17.978], [6.99, 3.058, 22.452], [1.252, 9.966, 17.095], [8.241, 3.028, 18.475], [0.384, 8.258, 17.76], [0.595, 1.31, 22.879], [6.973, 4.898, 18.452], [3.038, 4.808, 22.817], [9.657, 1.309, 21.352], [0.325, 4.832, 17.55], [5.846, 8.313, 22.879], [5.519, 3.058, 21.061], [4.875, 6.411, 17.423], [9.35, 1.265, 19.173], [4.417, 3.199, 17.32], [5.437, 1.33, 17.12], [2.996, 6.561, 20.863], [4.234, 10.188, 17.271], [5.522, 6.561, 21.065], [4.405, 1.308, 21.352], [0.596, 4.812, 22.877], [1.984, 8.376, 18.988], [8.245, 10.06, 20.868], [6.993, 10.059, 22.451], [9.655, 4.81, 21.352], [8.288, 8.309, 22.825], [5.919, 4.752, 16.556], [0.597, 8.307, 22.878], [3.059, 6.55, 18.704], [0.665, 1.42, 16.456], [4.53, 4.806, 15.175], [1.628, 6.592, 17.233], [1.756, 1.532, 18.312], [7.138, 6.003, 15.59], [8.244, 6.559, 20.869], [0.272, 6.559, 21.057], [5.845, 4.809, 22.876], [6.896, 1.184, 18.6], [1.783, 4.766, 18.926], [4.408, 4.809, 21.347], [5.844, 1.309, 22.878], [2.991, 3.055, 20.864], [3.036, 1.311, 22.827], [4.291, 4.943, 19.34], [8.241, 3.063, 20.867], [4.978, 0.202, 13.03], [5.524, 10.06, 21.059], [7.922, 7.117, 13.346], [1.789, 3.407, 16.564], [8.098, 7.256, 16.474], [8.259, 8.576, 15.109], [0.366, 9.715, 13.737], [9.195, 9.706, 17.14], [3.715, 5.533, 13.286], [1.858, 6.987, 11.692], [1.649, 0.987, 14.816], [3.401, 3.394, 15.507], [7.58, 2.102, 14.59], [1.714, 0.472, 10.766], [5.348, 8.53, 16.341], [6.967, 2.966, 16.695]]}, "structure_after_r2SCAN": {"cell_angstrom": [10.5, 10.5, 28.0], "elements": "O O O Si O O Si Si O O O O O O Si O O Si Si O O O Si O O Si Si Si Si O O O Si Si O O O O O O O O O Si O Si O O O O O O Si Si Si O Si O Si O Si O O Si O Si Si O O O O O O O Hf O O O Hf O O O Hf O O O O Hf Hf Hf O Hf Hf Hf O Hf Hf O Hf O Hf Hf O O O Hf Hf O O O O O Hf O O O Hf O O O Hf Hf O Hf O Hf Hf O O O O O O O O O Hf O O O O O O O Na O Ga O Na O Na O O Ga Na Na Na O", "tags": "00101011101100111000011000001111010101111000110011001100011111110000110021212221121112122211212111211121221221111212221222212111111222112222121211111111111111", "positions_angstrom": [[1.993, 1.491, 8.715], [4.124, 2.274, 7.318], [2.461, 9.446, 12.432], [9.264, 4.665, 5.794], [8.717, 8.903, 9.812], [5.684, 2.677, 5.287], [4.772, 9.478, 9.312], [3.506, 3.218, 11.34], [8.234, 0.968, 9.998], [8.797, 4.752, 7.348], [6.739, 8.624, 11.806], [0.964, 5.751, 9.486], [2.145, 7.383, 7.778], [10.11, 0.345, 8.47], [6.394, 4.566, 10.819], [10.069, 10.255, 11.492], [3.506, 3.384, 9.607], [0.971, 0.713, 7.708], [4.201, 2.12, 5.712], [4.209, 0.537, 5.35], [8.827, 8.846, 5.803], [3.299, 1.574, 11.336], [8.693, 10.296, 9.001], [0.707, 1.694, 6.425], [6.186, 9.282, 5.783], [2.077, 8.446, 6.546], [9.853, 7.606, 6.113], [4.667, 9.713, 6.171], [6.214, 10.186, 11.876], [4.379, 7.541, 11.773], [7.709, 4.043, 11.648], [6.643, 4.428, 9.204], [0.854, 7.152, 8.743], [9.216, 3.738, 11.085], [7.365, 2.613, 7.417], [5.06, 3.941, 11.415], [4.688, 10.034, 7.76], [3.31, 9.079, 9.989], [9.814, 7.654, 12.052], [0.695, 8.38, 9.844], [3.404, 3.053, 13.109], [10.065, 7.369, 7.74], [2.804, 2.816, 5.139], [7.881, 3.848, 8.335], [5.604, -0.043, 10.346], [8.881, 0.893, 11.483], [1.689, 9.894, 7.15], [1.978, 3.761, 7.416], [10.306, 4.846, 11.545], [6.479, 6.154, 11.157], [3.549, 8.567, 5.87], [7.71, 10.076, 7.807], [2.937, 8.286, 11.448], [1.251, 5.518, 11.074], [2.926, 2.761, 8.285], [8.186, 3.61, 5.121], [1.425, 3.113, 6.031], [5.588, 8.047, 9.439], [8.601, 10.111, 15.34], [7.132, 0.16, 15.754], [5.806, 7.583, 10.981], [9.575, 2.314, 11.826], [7.543, 0.569, 12.354], [9.922, 8.654, 10.887], [9.304, 6.249, 5.377], [7.235, 2.443, 5.795], [7.643, 9.903, 6.196], [7.726, 0.898, 5.504], [9.036, 3.528, 9.486], [2.342, 4.429, 11.451], [0.268, 4.088, 5.46], [0.856, 7.983, 5.562], [8.598, 4.859, 22.392], [9.925, 8.602, 18.843], [2.053, 3.106, 22.016], [10.019, 6.673, 16.519], [8.595, 1.36, 22.388], [0.582, 10.108, 20.631], [9.968, 8.357, 20.917], [4.568, 1.671, 14.922], [9.891, 4.594, 18.639], [0.58, 3.109, 20.629], [3.464, 0.967, 13.304], [9.588, 0.705, 14.68], [10.015, 3.088, 16.581], [3.305, 10.114, 20.433], [4.852, 8.044, 18.868], [2.054, 10.108, 22.018], [2.054, 6.606, 22.012], [7.305, 6.607, 22.02], [4.471, 1.42, 18.765], [3.336, 3.196, 18.356], [4.72, 8.359, 20.914], [3.072, 10.328, 18.182], [3.348, 8.359, 22.384], [8.504, 10.226, 18.402], [6.449, 6.677, 18.564], [7.471, 8.056, 17.542], [7.301, 3.107, 22.017], [1.52, 10.05, 16.703], [8.506, 3.102, 18.045], [0.671, 8.316, 17.328], [0.905, 1.358, 22.444], [7.253, 4.921, 18.018], [3.348, 4.857, 22.382], [9.968, 1.358, 20.917], [0.608, 4.893, 17.071], [6.157, 8.361, 22.445], [5.83, 3.106, 20.626], [5.157, 6.444, 16.975], [9.676, 1.314, 18.709], [4.68, 3.253, 16.882], [5.688, 1.366, 16.771], [3.307, 6.609, 20.428], [4.496, 10.199, 16.871], [5.833, 6.609, 20.63], [4.715, 1.357, 20.917], [0.907, 4.86, 22.442], [2.281, 8.425, 18.545], [8.556, 10.108, 20.433], [7.303, 10.108, 22.016], [9.966, 4.858, 20.917], [8.598, 8.358, 22.39], [6.153, 4.78, 16.121], [0.907, 8.355, 22.443], [3.356, 6.611, 18.248], [0.904, 1.53, 16.07], [4.779, 4.778, 14.708], [1.928, 6.664, 16.778], [2.08, 1.659, 17.833], [7.419, 6.0, 15.173], [8.555, 6.608, 20.434], [0.582, 6.607, 20.623], [6.156, 4.857, 22.441], [7.19, 1.272, 18.223], [2.098, 4.802, 18.404], [4.719, 4.857, 20.912], [6.154, 1.357, 22.443], [3.301, 3.103, 20.429], [3.347, 1.359, 22.392], [4.6, 4.987, 18.902], [8.552, 3.111, 20.432], [5.118, -0.169, 12.99], [5.834, 10.109, 20.624], [8.047, 6.938, 13.092], [1.992, 3.456, 15.907], [8.37, 7.278, 16.05], [8.453, 8.613, 14.7], [0.506, 9.588, 13.614], [9.477, 9.74, 16.696], [3.817, 5.594, 12.947], [1.983, 6.917, 11.593], [1.803, 1.022, 14.406], [3.67, 3.352, 15.0], [7.947, 2.263, 14.263], [1.715, 0.287, 10.61], [5.656, 8.604, 15.879], [7.208, 2.998, 16.275]]}, "run_times": ["melt and quench of 2 cells with the learned potential PET-MAD, 64 runs (158 atoms): 2,685 to 6,241 s each on 4 vCPUs (AMD EPYC, Intel Xeon).", "r²SCAN relaxation, 125 runs (158 atoms): 138 to 780 s each on 16 vCPUs (AMD EPYC, Intel Xeon).", "HSE06 single point, 4 runs (158 atoms): 514 to 1,085 s each on 16 vCPUs (AMD EPYC, Intel Xeon)."]}